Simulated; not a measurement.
{"reaction": "AsF3 → AsF2 + F", "what": "Loss of F from arsenic trifluoride as a radical, in the gas", "about": "Each species is calculated as one uncharged molecule in vacuum, in its lowest form found, whatever its form in a real solid, liquid or vapour. Molecules are chosen to fill series, and some have never been made.", "series": ["Loss of F from MF3 as a radical, in the gas", "Loss of X from AsX3 as a radical, in the gas", "Loss of F from AsFZ2 as a radical, in the gas", "Loss of F from AsFₙ as a radical, in the gas"], "method": {"program": "The DFT code, in Gaussian basis sets, with all electrons and scalar relativity (X2C).", "structures": "Shapes, conformers and spins were searched with the learned potential OrbMol-v2. The lowest few of each spin were then relaxed in PBE0-D3(BJ), which also gave the harmonic vibrations. That used x2c-TZVPPall on C and H, and the energies' basis on other atoms.", "energies": "Single points on those structures, each with a search for lower electronic states, in x2c-TZVPPall (quadruple zeta from K on) with added diffuse functions, and with no counterpoise correction. Open shells are unrestricted, and so is a singlet where that lowers it. Each species has the spin that is lowest in ωB97M-V, which is the main method. ωB97M(2) is a double hybrid.", "CCSD(T)": "On restricted Hartree–Fock orbitals, in x2c-TZVPPall, plus MP2's change on going to x2c-QZVPPall with added diffuse functions. Hf to Hg instead have cc-pwCVTZ-PP and cc-pwCVQZ-PP, with core potentials. The valence is correlated, with any shells just under it, and the rest is frozen. It isn't extrapolated to a complete basis.", "thermal_terms": "An ideal gas at 1 bar, of rigid rotors with PBE0-D3(BJ)'s unscaled harmonic vibrations. The entropy of modes under about 100 cm⁻¹ is damped by Grimme's formula. Only one conformer counts, so entropies and free energies of floppy molecules are rough. All the methods share these terms, and the spin–orbit shift.", "charges_and_bond_orders": "Intrinsic charges and spin populations come from the DFT code's own form of intrinsic atomic orbitals, and bond orders are Wiberg–Mayer indices in similar orbitals.", "spin_orbit_coupling": "Only degenerate radicals' first-order lowering is counted, from their PBE0 orbitals, or for a free atom from the DFT code's built-in PBE atom."}, "check_against_measurements": "On 36 measured main-group bond enthalpies (nearly all to H, halogens or alkyls, and none of them to Ga or In), ωB97M-V is off by a mean of 10 kJ/mol (3.1%), and passes the marks that were set beforehand. Its changes between like molecules are 18% off, and 40 of the 40 clear ones have the right sign. The other methods' mean errors are PBE0-D3(BJ) 4.7% on 39, r²SCAN-D4 5.4% on 39, ωB97M(2) 3.3%, CCSD(T) 3.3% on 38. Cases that the two ωB97M functionals were probably fitted to don't count for those.", "check_of_the_search": "Of 139 random reactions that were searched again, with 2.5 times the effort and other random starts, 0 of 263 species and 2 of 32 saddles came out over 4 kJ/mol lower. The largest fall in a barrier was 41 kJ/mol (13%). The reaction enthalpies moved by a mean of 0.1 kJ/mol (0.04%). That leaves out 1 whose repeat hadn't ended.", "products_less_reactants": {"enthalpy_at_298_K_kJ_per_mol": {"ωB97M-V": 482.9, "PBE0-D3(BJ)": 471.8, "r²SCAN-D4": 484.2, "ωB97M(2)": 486.0, "CCSD(T)": 480.1}, "agreement": "The 5 values agree on its sign. They span 14 kJ/mol, or 3% of ωB97M-V's.", "its_parts_kJ_per_mol": {"ωB97M-V electronic energy": 488.4, "spin–orbit shift": -1.7, "PBE0-D3(BJ) zero-point energy": -7.8, "heating to 298 K": 3.9}, "PBE0-D3(BJ)_entropy_at_298_K_J_per_mol_K": 146, "ωB97M-V_Gibbs_energy_at_1_bar_kJ_per_mol": {"298 K": 439, "500 K": 410, "700 K": 380}, "D3(BJ)_dispersion's_part_of_PBE0's_value_kJ_per_mol": 1.6}, "the_broken_bond_in_PBE0-D3(BJ)": {"ligand": "F", "distances_Å": {"As–F": 1.715}, "bond_order": 0.73, "relaxed_force_constant_N_per_m": 446, "ligand's_intrinsic_charge_e": -0.52, "ligand's_Bader_charge_e": -0.69, "electronic_energy_to_part_the_unrelaxed_fragments_kJ_per_mol": 477, "their_relaxation_afterwards_kJ_per_mol": {"the rest": -1, "the ligand": 0}}, "ceilings_on_the_rate": {"method": "A rough ceiling, as no path was searched: the equilibrium constant, times the rate at which the two products would rejoin if every collision of hard spheres 5 Å across did so, and at most kT/h. A barrier to rejoining, a change of spin or the need to line up makes the real rate lower, perhaps by powers of ten. It's the forward rate alone, in the high-pressure limit, so a small molecule at a reactor's pressure can be far slower, and a surface far faster. The rates aren't checked against measurements, and an error of 10 kJ/mol changes one 8-fold at 300 °C. The methods share their entropies, whose error can be tenfold too, and isn't in the spread.", "200 °C": {"log10_of_the_rate_per_s": {"ωB97M-V": -35.7, "PBE0-D3(BJ)": -34.5, "r²SCAN-D4": -35.8, "ωB97M(2)": -36.0, "CCSD(T)": -35.4}, "spread_across_methods_in_powers_of_ten": 1.6, "in_ωB97M-V": {"set_by": "the products' parting", "ΔH_kJ_per_mol": 483, "log10_of_the_prefactor_of_exp(−ΔH/RT)_per_s": 17.7}}, "300 °C": {"log10_of_the_rate_per_s": {"ωB97M-V": -26.4, "PBE0-D3(BJ)": -25.4, "r²SCAN-D4": -26.5, "ωB97M(2)": -26.7, "CCSD(T)": -26.2}, "spread_across_methods_in_powers_of_ten": 1.3, "in_ωB97M-V": {"set_by": "the products' parting", "ΔH_kJ_per_mol": 483, "log10_of_the_prefactor_of_exp(−ΔH/RT)_per_s": 17.6}}, "400 °C": {"log10_of_the_rate_per_s": {"ωB97M-V": -19.9, "PBE0-D3(BJ)": -19.1, "r²SCAN-D4": -20.0, "ωB97M(2)": -20.2, "CCSD(T)": -19.7}, "spread_across_methods_in_powers_of_ten": 1.1, "in_ωB97M-V": {"set_by": "the products' parting", "ΔH_kJ_per_mol": 483, "log10_of_the_prefactor_of_exp(−ΔH/RT)_per_s": 17.6}}}, "species": [{"species": "AsF3", "name": "arsenic trifluoride", "formula": "AsF3", "spin": "singlet", "starts_relaxed": {"by the learned potential": 16, "by DFT, until clearly higher": 3}, "in_PBE0-D3(BJ)": {"bonds_to_the_centre": [{"ligand": "F", "count": 3, "distances_Å": {"As–F": 1.715}, "bond_order": 0.73, "relaxed_force_constant_N_per_m": 446, "ligand's_intrinsic_charge_e": -0.52}], "angles_degrees": {"F–As–F": [96]}, "centre's_charge_e": {"intrinsic": 1.55, "Bader": 2.06}, "dipole_moment_D": 2.54, "highest_filled_level_eV": -10.06, "orbital_gap_eV": 8.92, "zero_point_energy_kJ_per_mol": 17.8, "entropy_at_298_K_J_per_mol_K": 289, "strongest_harmonic_infrared_bands_[cm⁻¹,km/mol]": [[256, 9], [329, 22], [696, 269], [738, 75]], "atoms_Å": "As 0.000 0.000 0.000; F 1.217 -0.886 -0.822; F -0.931 0.366 -1.393; F -0.922 -1.363 0.482"}}, {"species": "AsF2", "name": "arsenic difluoride", "formula": "AsF2", "spin": "doublet", "⟨S²⟩_in_ωB97M-V": 0.753, "starts_relaxed": {"by the learned potential": 8, "by DFT, until clearly higher": 3}, "in_PBE0-D3(BJ)": {"bonds_to_the_centre": [{"ligand": "F", "count": 2, "distances_Å": {"As–F": 1.729}, "bond_order": 0.78, "relaxed_force_constant_N_per_m": 431, "ligand's_intrinsic_charge_e": -0.51}], "angles_degrees": {"F–As–F": [97]}, "centre's_charge_e": {"intrinsic": 1.02, "Bader": 1.37}, "centre's_intrinsic_spin_population": 0.9, "dipole_moment_D": 2.23, "highest_filled_level_eV": -6.63, "orbital_gap_eV": 3.7, "zero_point_energy_kJ_per_mol": 9.9, "entropy_at_298_K_J_per_mol_K": 277, "strongest_harmonic_infrared_bands_[cm⁻¹,km/mol]": [[267, 7], [682, 130], [713, 85]], "atoms_Å": "As 0.000 0.000 0.000; F -0.456 -0.304 1.640; F 1.424 -0.980 0.004"}}, {"species": "F", "name": "fluorine atom", "formula": "F", "smiles": "[F]", "spin": "doublet", "⟨S²⟩_in_ωB97M-V": 0.752}], "run_times": ["search over shapes, conformers and spins, with the learned potential OrbMol-v2, 2 runs (3 to 4 atoms): 11 to 20 s each on 4 vCPUs (AMD EPYC).", "PBE0-D3(BJ) relaxations and vibrations, in the DFT code, 3 runs (1 to 4 atoms): 4 to 100 s each on 4 vCPUs (AMD EPYC).", "single points in four functionals, with PBE0's charges and bond orders, in the DFT code, 3 runs (1 to 4 atoms): 3 to 30 s each on 4 vCPUs (AMD EPYC).", "CCSD(T) in a triple-zeta basis, and MP2 in a quadruple-zeta one, in the DFT code (4 atoms): 16 s on 8 vCPUs (AMD EPYC).", "CCSD(T) in a triple-zeta basis, and MP2 in a quadruple-zeta one, in the DFT code, 2 runs (1 to 3 atoms): 4 to 16 s each on 4 vCPUs (AMD EPYC).", "PBE0-D3(BJ) single points of the two unrelaxed fragments, in the DFT code (3 atoms): 9 s on 4 vCPUs (AMD EPYC)."]}